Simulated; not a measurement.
{"material": "amorphous MgSrO₂ on monolayer WSe₂", "family": "amorphous insulators on monolayer channels", "design": {"channel": "WSe2", "host": "Sr", "guest": "Mg", "share": 0.5, "nitrogen": 0}, "what": "one cell of amorphous MgSrO₂", "formula": "Mg29Sr29O58", "method": "Quenched from the melt with the learned potential PET-MAD, which also gave the vibrations, and relaxed with its cell in r²SCAN (our DFT code). The gap with vibrations is from one snapshot, so its difference from the gap at rest is noisy. A gap is at Γ. It passes over one filled level for every 20 anions, and up to as many empty ones that are spread over fewer than ten atoms. The optical permittivity is from r²SCAN in VASP.", "check_against_measurements": {"summary": "This method failed its check, against 20 barriers for holes by photoemission on MoS₂ and WS₂ of one or more layers. A change of insulator was 1.31 eV off (root mean square), where 0.5 was allowed and predicting no change gives 1.28. The values were 1.0 eV off, and the worst, one each of TiO₂ and ZnO, 2.5 eV. Three changes of channel on silica were 0.95 eV off, against 0.57. Six conduction edges by internal photoemission were from 0.4 eV too low to 1.4 eV too high. These figures are from before hydrogen was tethered to the anions in the melt. The channel's gap, which the barrier for electrons subtracts, is unchecked, as are the density, the permittivity and the bonds.", "properties": {}}, "caveats": ["By our own rule, a cell is partly crystallised if its cations' strongest Bragg peak is over half a perfect crystal's. Glassy ones have 0.15 to 0.4 of it, and some lie between.", "The hybrid's gaps of these glasses can miss those of real films by about 2 eV either way. Silica's is 9.9 eV against a measured 8.9 (Afanas'ev and Stesmans, 2000)."], "quench_ps": 13.8, "partly_crystallised": false, "density_g_cm3": 3.699, "optical_permittivity_zz": 3.11, "gap_ev": {"r2scan": 2.831, "hse06": 3.761, "dielectric_dependent_pbe0": 5.105, "dielectric_dependent_pbe0_with_vibrations": 5.044}, "cations": {"Mg": {"anions_around": 4.034, "median_bond_angstrom": 1.987}, "Sr": {"anions_around": 5.483, "median_bond_angstrom": 2.527}}, "largest_force_left_ev_angstrom": 0.02, "structure_from_learned_potential": {"lattice_angstrom": [[12.311, 0.0, 0.0], [0.0, 12.311, 0.0], [0.0, 0.0, 12.311]], "sites_fractional": [["Mg", 0.7082, 0.9577, 0.5658], ["O", 0.8015, 0.4716, 0.9266], ["O", 0.5809, 0.5068, 0.5417], ["Sr", 0.5478, 0.4689, 0.7216], ["O", 0.8335, 0.5738, 0.5265], ["Sr", 0.3066, 0.8531, 0.0547], ["Mg", 0.5009, 0.217, 0.9061], ["Mg", 0.7992, 0.0792, 0.3336], ["O", 0.3919, 0.3831, 0.6545], ["Sr", 0.5223, 0.042, 0.1885], ["O", 0.8019, 0.9547, 0.4358], ["O", 0.6645, 0.1346, 0.2847], ["Sr", 0.5871, 0.7655, 0.7959], ["Sr", 0.1652, 0.9622, 0.6135], ["Sr", 0.4976, 0.6553, 0.2247], ["O", 0.2684, 0.6523, 0.0738], ["O", 0.741, 0.8927, 0.0892], ["Sr", 0.935, 0.9062, 0.1102], ["Sr", 0.0553, 0.296, 0.5155], ["O", 0.1072, 0.7279, 0.4299], ["Mg", 0.6987, 0.5396, 0.442], ["Mg", 0.7816, 0.8783, 0.9255], ["O", 0.1955, 0.6923, 0.8177], ["O", 0.4413, 0.6304, 0.7611], ["Mg", 0.1829, 0.599, 0.9471], ["Mg", 0.8618, 0.3201, 0.3124], ["O", 0.6379, 0.9294, 0.8897], ["O", 0.5868, 0.306, 0.0243], ["O", 0.0487, 0.3654, 0.9094], ["O", 0.4315, 0.4771, 0.1503], ["O", 0.5015, 0.2539, 0.4288], ["O", 0.3129, 0.8241, 0.6334], ["Sr", 0.8258, 0.7242, 0.6494], ["Sr", 0.0148, 0.874, 0.3627], ["Mg", 0.4318, 0.3338, 0.0796], ["Sr", 0.123, 0.6861, 0.6165], ["O", 0.2027, 0.5639, 0.2963], ["O", 0.786, 0.7342, 0.8517], ["O", 0.303, 0.0979, 0.605], ["Mg", 0.7447, 0.6176, 0.9508], ["Mg", 0.2051, 0.3582, 0.97], ["O", 0.7384, 0.3974, 0.3715], ["Sr", 0.9629, 0.5807, 0.3822], ["O", 0.8295, 0.0216, 0.6642], ["O", 0.9982, 0.8331, 0.6703], ["O", 0.4946, 0.0842, 0.0077], ["Mg", 0.703, 0.339, 0.9122], ["Mg", 0.9768, 0.163, 0.1576], ["O", 0.6009, 0.2923, 0.7888], ["Sr", 0.2715, 0.5079, 0.7168], ["Mg", 0.9563, 0.4969, 0.8705], ["Mg", 0.3941, 0.8934, 0.2951], ["Mg", 0.2753, 0.5123, 0.1641], ["Sr", 0.9725, 0.419, 0.0902], ["O", 0.8847, 0.1912, 0.4236], ["Mg", 0.3465, 0.1264, 0.0635], ["O", 0.4678, 0.0933, 0.7859], ["O", 0.8595, 0.2644, 0.1628], ["Mg", 0.9315, 0.487, 0.6212], ["Mg", 0.0809, 0.0158, 0.9235], ["Mg", 0.5726, 0.1147, 0.4176], ["O", 0.0254, 0.5958, 0.9921], ["Mg", 0.9493, 0.9625, 0.7468], ["O", 0.9052, 0.3306, 0.6417], ["O", 0.1179, 0.1709, 0.2472], ["Sr", 0.4636, 0.2127, 0.6296], ["O", 0.0278, 0.0739, 0.0514], ["O", 0.2341, 0.0309, 0.9794], ["O", 0.2951, 0.5798, 0.515], ["O", 0.625, 0.8312, 0.6124], ["O", 0.0484, 0.0401, 0.4814], ["O", 0.3415, 0.2574, 0.9604], ["O", 0.2777, 0.4808, 0.9078], ["O", 0.4194, 0.836, 0.8894], ["O", 0.2255, 0.3363, 0.4036], ["Sr", 0.0028, 0.7397, 0.8534], ["Mg", 0.4863, 0.98, 0.8924], ["O", 0.9258, 0.0397, 0.2522], ["Sr", 0.9499, 0.2312, 0.8106], ["Sr", 0.4157, 0.4228, 0.4682], ["Sr", 0.4838, 0.6912, 0.525], ["O", 0.07, 0.4894, 0.5401], ["O", 0.0009, 0.3942, 0.3089], ["Sr", 0.3219, 0.1604, 0.3517], ["Sr", 0.2723, 0.1356, 0.8048], ["O", 0.4161, 0.2195, 0.1877], ["O", 0.6352, 0.6571, 0.3558], ["O", 0.7861, 0.2016, 0.9019], ["O", 0.9371, 0.9209, 0.9026], ["O", 0.385, 0.7526, 0.3581], ["Sr", 0.589, 0.322, 0.258], ["O", 0.1208, 0.8735, 0.1675], ["Sr", 0.7281, 0.1453, 0.0696], ["Sr", 0.4433, 0.96, 0.5887], ["Mg", 0.2539, 0.6821, 0.3955], ["Mg", 0.3343, 0.7582, 0.7757], ["O", 0.1736, 0.3951, 0.1219], ["O", 0.4942, 0.8457, 0.1624], ["Sr", 0.0943, 0.684, 0.1744], ["O", 0.0749, 0.0656, 0.7729], ["Mg", 0.8986, 0.0538, 0.5272], ["O", 0.9146, 0.7396, 0.2583], ["Mg", 0.1609, 0.0293, 0.1446], ["Mg", 0.6003, 0.8315, 0.0433], ["Sr", 0.4298, 0.5893, 0.9664], ["Mg", 0.0184, 0.118, 0.3541], ["O", 0.9614, 0.5849, 0.7394], ["O", 0.317, 0.0077, 0.1966], ["O", 0.465, 0.0027, 0.3875], ["O", 0.6281, 0.0969, 0.5653], ["Mg", 0.1887, 0.4873, 0.4365], ["Sr", 0.7373, 0.2946, 0.5401], ["O", 0.6083, 0.675, 0.0043], ["Sr", 0.737, 0.8062, 0.2935], ["Mg", 0.1439, 0.3326, 0.2641], ["Sr", 0.679, 0.0997, 0.7723]]}, "structure_after_r2scan": {"lattice_angstrom": [[11.897, -0.045, -0.272], [-0.045, 12.559, -0.133], [-0.272, -0.133, 12.549]], "sites_fractional": [["Mg", 0.7075, 0.9602, 0.5743], ["O", 0.7985, 0.477, 0.9246], ["O", 0.6157, 0.5, 0.5518], ["Sr", 0.5564, 0.4725, 0.7238], ["O", 0.854, 0.5851, 0.5151], ["Sr", 0.3001, 0.8411, 0.0359], ["Mg", 0.4962, 0.2247, 0.9096], ["Mg", 0.8061, 0.0821, 0.3341], ["O", 0.3956, 0.3887, 0.6442], ["Sr", 0.5396, 0.0228, 0.1857], ["O", 0.7915, 0.9807, 0.4472], ["O", 0.6675, 0.1361, 0.2836], ["Sr", 0.5859, 0.7786, 0.7736], ["Sr", 0.1596, 0.9579, 0.6271], ["Sr", 0.4438, 0.6526, 0.2384], ["O", 0.2793, 0.6407, 0.0806], ["O", 0.7132, 0.8886, 0.0686], ["Sr", 0.9193, 0.9085, 0.1143], ["Sr", 0.0712, 0.3082, 0.507], ["O", 0.1, 0.7419, 0.4504], ["Mg", 0.7115, 0.5407, 0.4356], ["Mg", 0.7668, 0.8834, 0.9178], ["O", 0.2007, 0.7106, 0.843], ["O", 0.4489, 0.6266, 0.7829], ["Mg", 0.1878, 0.5983, 0.9483], ["Mg", 0.8757, 0.3202, 0.3183], ["O", 0.6488, 0.9502, 0.8382], ["O", 0.5845, 0.3159, 0.0271], ["O", 0.0428, 0.3635, 0.8994], ["O", 0.4213, 0.4648, 0.1604], ["O", 0.532, 0.2588, 0.44], ["O", 0.3183, 0.8246, 0.659], ["Sr", 0.82, 0.711, 0.6537], ["Sr", 0.9531, 0.8625, 0.4041], ["Mg", 0.4263, 0.3256, 0.0885], ["Sr", 0.1216, 0.6968, 0.632], ["O", 0.2021, 0.5818, 0.2978], ["O", 0.7699, 0.7319, 0.8563], ["O", 0.2959, 0.0917, 0.6018], ["Mg", 0.7419, 0.6185, 0.9539], ["Mg", 0.1997, 0.3591, 0.9674], ["O", 0.7498, 0.4032, 0.3656], ["Sr", 0.9803, 0.586, 0.3769], ["O", 0.8313, 0.0496, 0.6671], ["O", 0.982, 0.8316, 0.6777], ["O", 0.5118, 0.0871, 0.0114], ["Mg", 0.6998, 0.347, 0.9155], ["Mg", 0.9843, 0.1555, 0.1755], ["O", 0.5915, 0.3037, 0.7972], ["Sr", 0.2755, 0.5091, 0.7101], ["Mg", 0.957, 0.4989, 0.8645], ["Mg", 0.3879, 0.899, 0.2872], ["Mg", 0.2624, 0.5053, 0.1684], ["Sr", 0.9564, 0.4, 0.0684], ["O", 0.9005, 0.1943, 0.4214], ["Mg", 0.3528, 0.1184, 0.0616], ["O", 0.4602, 0.1087, 0.7981], ["O", 0.8673, 0.2605, 0.172], ["Mg", 0.9488, 0.4939, 0.6148], ["Mg", 0.0663, 0.0155, 0.9285], ["Mg", 0.5819, 0.1114, 0.4212], ["O", 0.0254, 0.5921, 0.9882], ["Mg", 0.9357, 0.964, 0.7489], ["O", 0.9147, 0.3416, 0.6302], ["O", 0.1218, 0.1761, 0.2702], ["Sr", 0.4521, 0.2096, 0.6313], ["O", 0.0229, 0.0733, 0.0603], ["O", 0.2334, 0.0278, 0.9736], ["O", 0.3223, 0.5874, 0.5029], ["O", 0.6407, 0.819, 0.5987], ["O", 0.0405, 0.0228, 0.4925], ["O", 0.3349, 0.2548, 0.9665], ["O", 0.2727, 0.4776, 0.901], ["O", 0.4523, 0.837, 0.9105], ["O", 0.2495, 0.3492, 0.3943], ["Sr", 0.9998, 0.7465, 0.8664], ["Mg", 0.5022, 0.9901, 0.8894], ["O", 0.9344, 0.0271, 0.2628], ["Sr", 0.9455, 0.2316, 0.7918], ["Sr", 0.4364, 0.4232, 0.4662], ["Sr", 0.5055, 0.6886, 0.5094], ["O", 0.0991, 0.4981, 0.5507], ["O", 0.0155, 0.3995, 0.333], ["Sr", 0.328, 0.1627, 0.3375], ["Sr", 0.2639, 0.1313, 0.8123], ["O", 0.4238, 0.2093, 0.1859], ["O", 0.6134, 0.6361, 0.3513], ["O", 0.7922, 0.2194, 0.9062], ["O", 0.9242, 0.9242, 0.9015], ["O", 0.3757, 0.781, 0.3782], ["Sr", 0.597, 0.3167, 0.258], ["O", 0.1104, 0.858, 0.0965], ["Sr", 0.7246, 0.1557, 0.0618], ["Sr", 0.4305, 0.9502, 0.5571], ["Mg", 0.248, 0.6979, 0.4109], ["Mg", 0.3454, 0.7555, 0.7948], ["O", 0.1618, 0.3884, 0.1219], ["O", 0.4837, 0.8289, 0.1678], ["Sr", 0.0862, 0.6868, 0.1603], ["O", 0.0678, 0.0625, 0.7795], ["Mg", 0.8965, 0.0777, 0.5336], ["O", 0.9084, 0.737, 0.2471], ["Mg", 0.1618, 0.0091, 0.1228], ["Mg", 0.5672, 0.8094, 0.035], ["Sr", 0.4445, 0.5562, 0.9793], ["Mg", 0.0341, 0.1006, 0.3676], ["O", 0.9667, 0.5882, 0.74], ["O", 0.3138, 0.9993, 0.1848], ["O", 0.4628, 0.0124, 0.3729], ["O", 0.599, 0.0769, 0.5744], ["Mg", 0.2058, 0.4943, 0.4324], ["Sr", 0.7291, 0.3201, 0.5322], ["O", 0.6204, 0.6597, 0.0444], ["Sr", 0.7089, 0.7366, 0.2204], ["Mg", 0.1445, 0.3327, 0.267], ["Sr", 0.6747, 0.1199, 0.7645]]}, "run_times": ["r²SCAN and HSE06 on the channel in our DFT code, 2 runs (3 to 12 atoms): 24 to 45 s each on 16 vCPUs (AMD EPYC, Intel Xeon).", "melt, quench and vibrations of the glass with PET-MAD, 6 runs (116 atoms): 2,060 to 2,735 s each on 4 vCPUs (AMD EPYC).", "r²SCAN relaxation of the glass in our DFT code, 6 runs (116 atoms): 131 to 851 s each on 16 vCPUs (AMD EPYC).", "levels of the glass in our DFT code, once with HSE06 and twice with dielectric-dependent PBE0, 6 runs (116 atoms): 345 to 571 s each on 16 vCPUs (AMD EPYC, Intel Xeon).", "melt and quench of the film with PET-MAD, 16 runs (148 atoms): 2,002 to 3,001 s each on 4 vCPUs (AMD EPYC).", "relaxation of the sheet on the film with PET-MAD and D3, 16 runs (184 atoms): 338 to 1,171 s each on 4 vCPUs (AMD EPYC, Intel Xeon).", "r²SCAN+rVV10 relaxation of the stack in our DFT code, 16 runs (184 atoms): 111 to 440 s each on 16 vCPUs (AMD EPYC, Intel Xeon)."]}